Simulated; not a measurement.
{"formula": "Cr3SeI6Br", "space_group": "P3m1", "property": "magnetocrystalline anisotropy and orbital moments", "method": {"name": "r²SCAN with spin–orbit coupling, in the projected form, by second variation, without the spins' canting", "program": "dft", "known_error": "On insulators with first-row d³ or high-spin d⁵ ions in our tests, it missed the measured anisotropy by up to 0.35 meV per magnetic atom. On eight of those in the DFT code, second variation missed by up to 0.13 meV, which was half of that crystal's measured value, and gave the wrong sign for one with a tiny anisotropy. r²SCAN has no unique form for spins that can tilt. On 60 random magnets with small cells, in the DFT code but with older PAW data and coarser k-meshes, the spin–orbit part in its multicollinear form, which we trust less, differed from the projected form's by a median of 21%, and had the other sign for 6."}, "notes": ["These values belong to the calculated collinear order, which may well not be the real one, and another order would have others.", "The anisotropy field is 2K/M, the magnetic hardness is √(K/μ₀M²), and the bound on the energy product is for a coercivity as large as that field.", "The anisotropy is for 0 K, and includes the dipolar energy. We haven't tested the orbital moments against measurements.", "An element's sites are numbered as they come in the structure.", "The remaining notes are on the crystal's structure and ground state.", "In our tests on five chlorides and bromides, the gap in r²SCAN with a U was up to 1.5 eV too narrow.", "With spin–orbit coupling a gap in r²SCAN+U+rVV10 is usually too narrow, so it needn't be nearer the real one than the gap without.", "r²SCAN+U+rVV10 can choose the wrong magnetic order, or give one to a crystal that really has none."], "caution": "Some of these results are doubtful; see the notes after them.", "values": {"anisotropy_constant_MJ_per_m3": 0.22, "anisotropy_energy_meV_per_magnetic_atom": 0.16, "easy_axis": "c", "direction_is_clear_of_the_known_error": false, "anisotropy_field_T": 1.8, "magnetic_hardness_parameter": 1.7, "bound_on_the_energy_product_kJ_per_m3": 19, "spin_magnetisation_T": 0.31, "orbital_moments_μB": {"spins along c": {"Cr": 0.042, "Se": 0.01, "I1": 0.026, "I2": 0.022, "Br": 0.002}, "spins along a": {"Cr": 0.039, "Se": 0.013, "I1": 0.022, "I2": 0.024, "Br": 0.002}}}, "structure": {"cell": {"a": 7.745, "c": 6.482}, "sites": [["Cr", "3d", 0.1627, 0.8373, 0], ["Se", "1a", 0, 0, 0.1936], ["I", "3d", 0.4986, 0.5014, 0.2432], ["I", "3d", 0.8353, 0.1647, 0.7496], ["Br", "1b", "1/3", "2/3", 0.7872]], "relaxed_in": "r²SCAN+U+rVV10 (U = 1 eV on Cr)", "starting_structure": "a calculated one, made by putting other elements into a structure from the Materials Project or the Crystallography Open Database and relaxing it with the learned potential PET-OMat"}, "ground_state": {"method": "r²SCAN+U+rVV10", "program": "dft", "energy_above_hull_meV_per_atom": 34, "magnetic_order": "ferromagnetic", "kind_of_order_is_decided_in_this_method": false}, "notes_on_the_results": {"notes": ["Spin–orbit coupling is added to the collinear state by second variation. In r²SCAN the spin moments within atomic spheres are Cr 3.00, Se −0.22, I1 −0.08, I2 −0.08 μB. This calculation leaves out the U, so its moments and gap differ from the ground state's. Without spin–orbit coupling, and on a rough k-mesh, the gap is about 1.0 eV.", "The easy axis comes out as c. Spins at right angles to it, along a, cost 0.155 meV per magnetic atom more, so K = 0.222 MJ/m³, to within about 0.006 from the k-points and their smearing. In our tests on insulators semilocal functionals have missed by as much as this K, so which direction is easiest is in some doubt.", "In meV per magnetic atom, the energy along a less that along c is made of +0.180 from spin–orbit coupling in second variation and −0.024 from the dipolar fields between the atoms (without a sample's shape). Half the change in each element's spin–orbit energy is Cr +0.008, Se −0.018, I +0.191, Br −0.003. That splits what two elements cause together equally between them, and would add up to the first part if second order were exact.", "Orbital moments are means over a site's atoms, projected on orthogonalised (Löwdin) atomic orbitals, in second variation, and positive where parallel to the atom's spin.", "The dipolar part is summed over the spin density of the run without spin–orbit coupling. It leaves out each atom's field on itself, taking an atom to be all the points that lie nearest to it. With touching spheres as the atoms, it would be −0.023 meV per magnetic atom, in place of −0.024.", "In its projected form, r²SCAN sees the spin density only along the direction that is being tested, so a tilt of the spins away from that direction has no exchange field. Symmetry lets the spins cant when they lie along some of these directions. The projected form leaves out the energy of that canting, which can exceed the whole anisotropy, and reverse its sign. Second variation in the multicollinear form, which includes canting but can also give an ion a false anisotropy, above all one of spin ½, would make the whole energy along a less that along c +0.098 meV per magnetic atom, in place of +0.155.", "The finest k-mesh has 480 points, with a smearing of 0.05 eV. The directions are compared by their free energies at that smearing. The PAW data and the cutoff, of 528 eV, are the defaults of the DFT code.", "The remaining notes are on the crystal's structure and ground state.", "The magnetic order is undecided, since the lowest states are too close to rank with confidence.", "The gap depends on the order: in r²SCAN+U+rVV10 and on the same k-points, another state, with opposed spins and no net moment, has a gap that is 0.19 eV wider."]}, "run_times": {"this_property": ["r²SCAN single point (11 atoms, 60 k-points, spin-polarised): 21 s on 4 vCPUs (Intel Xeon).", "NumPy and SciPy, dipolar sum over the spin density: 8 s on 4 vCPUs (Intel Xeon).", "r²SCAN single point with force-theorem magnetic anisotropy, continued from the converged state, 3 runs (11 atoms, 60 k-points, spin-polarised): from 60 s to 3.8 min (480-point k-mesh for the non-self-consistent bands) on 4 vCPUs (Intel Xeon), summing to 7.5 min.", "Together these used 32 vCPU-minutes."]}}